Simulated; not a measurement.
{"formula": "Dy2MgSi2", "space_group": "P4/mbm", "property": "plasma frequency and Fermi velocity", "method": {"name": "r²SCAN", "program": "Our DFT code and BoltzTraP2 26.3.1", "known_error": "In our tests on 28 metals, its plasma frequencies missed the measured ones by 13% in the median and were mostly too high, most of all in the magnets Fe and FeSn, at 1.7 and 2.6 times the measured."}, "notes": ["BoltzTraP2 interpolated the bands from 240 irreducible k-points. The sums over the Fermi surface are at 300 K, without spin–orbit coupling. The plasma frequency is Drude's, unscreened. All electrons are taken to have one mean free path λ, which isn't calculated. Correlations that make electrons heavier are left out.", "The remaining notes are on the crystal's structure and ground state.", "Dy is calculated as trivalent, with its 4f electrons held in the core, so their moment and levels are left out. Its PAW file is pslibrary's, regenerated with an added f projector that was set by agreement with VASP."], "values": {"plasma_frequency_eV": 2.74, "rms_fermi_velocity_1e5_m_per_s": 4.68, "resistivity_times_mean_free_path_1e-16_ohm_m2": 32.1, "lowest_plasma_frequency_eV": 2.41, "highest_plasma_frequency_eV": 3.29, "resistivity_times_mean_free_path_along_best_axis_1e-16_ohm_m2": 21.0, "resistivity_times_mean_free_path_along_worst_axis_1e-16_ohm_m2": 43.7}, "structure": {"cell": {"a": 7.155, "c": 4.209}, "sites": [["Dy", "4g", 0.1784, 0.6784, 0], ["Mg", "2b", 0, 0, 0.5], ["Si", "4h", 0.3825, 0.8825, 0.5]], "relaxed_in": "r²SCAN", "starting_structure": "a measured one from the Crystallography Open Database"}, "ground_state": {"method": "r²SCAN", "program": "our DFT code", "energy_above_hull_meV_per_atom": 0, "magnetic_order_without_4f_moments": "none"}, "notes_on_the_results": {"notes": ["The plasma frequency is 2.41 eV in the ab plane and 3.29 along c, with a root mean square of 2.74. On their own k-mesh, these sums have 0.28 states per eV and atom at the Fermi level.", "The resistivity times λ is 43.7 × 10⁻¹⁶ Ω m² in the ab plane and 21.0 along c, with a harmonic mean of 32.1."]}, "run_times": {"this_property": ["Our DFT code, r²SCAN single point with band energies (10 atoms, 192 k-points, bands at 48 k-points): 14 s on 4 vCPUs (AMD EPYC).", "Our DFT code, r²SCAN single point with band energies, 4 runs (10 atoms, 192 k-points): from 8 s (bands at 110 k-points) to 11 s (bands at 240 k-points) on 16 vCPUs (AMD EPYC), summing to 40 s.", "BoltzTraP2, band interpolation and Boltzmann transport, 3 runs (10 atoms, 5 bands): from 4 s (48 irreducible k-points) to 5 s (240 irreducible k-points) on 4 vCPUs (AMD EPYC), summing to 13 s.", "Together these used 12 vCPU-minutes."]}}